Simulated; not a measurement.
{"formula": "DyBi2O4I", "space_group": "P4/mmm", "property": "point defect", "of": {"defect": "Fe on Dy's site"}, "method": {"name": "DD-RSH-CAM supercell at one k-point, with the atoms held where r²SCAN left them after a search in PBEsol, and corrected for its size", "program": "VASP 6.6.1, with our DFT code for the band gap and the permittivities, and pydefect 0.10.1 for the correction", "known_error": "Only four levels of V to Ni in semiconductors were checked, which were 0.5 eV from measured ones on average and up to 1.2."}, "notes": ["Charges from +1 to −3 were calculated, in a supercell of 64 atoms whose images lie 11.1 Å apart. There, at one mean-value k-point, away from Γ, VASP relaxed 28 defect structures with PBEsol, and then, with r²SCAN, the best at each charge that the defect held. A relaxation stops, often at its first step in the second functional, once it is predicted to gain under 4 meV more in the first or 8 meV in the second, and that gain is counted. One that runs out of steps may have up to 50 meV left. The size correction (after Kumagai and Oba) uses a static permittivity of 18 to 29 by axis.", "Where Fe has a partly filled d or f shell, its levels are less sure, since its structures and spins come from semilocal functionals, and a hybrid too can misplace such a shell.", "Only the nearest neighbours are listed, so longer bonds may be left out.", "In our tests on nine oxides of Zn, Cd or main-group metals, DD-RSH-CAM's gap was always wider than the measured one, by 0.7 eV on average. So this gap may be too wide, and levels may lie nearer one edge or both than is given.", "The remaining notes are on the crystal's structure and ground state.", "Dy is calculated as trivalent, with its 4f electrons held in the core, so their moment and levels are left out. Its PAW file is pslibrary's, regenerated with an added f projector that was set by agreement with VASP.", "The gap in r²SCAN is typically 20 to 30% too narrow, by our tests.", "With spin–orbit coupling a gap in r²SCAN is usually too narrow, so it needn't be nearer the real one than the gap without.", "The ground state's values with spin–orbit coupling are our DFT code's without it, plus the changes that VASP finds in r²SCAN, since our DFT code can't add it with our PAW files that hold 4f electrons in the core."], "caution": "The crystal's structure or ground state is in some doubt; see the notes after the results.", "values": {"host_band_gap_eV": 2.6, "stable_charges": [0, -1], "transition_levels": [{"charges": "0/-1", "above_valence_band_eV": 1.52, "below_conduction_band_eV": 1.08}]}, "structure": {"cell": {"a": 3.907, "c": 9.677}, "sites": [["Dy", "1a", 0, 0, 0], ["Bi", "2h", 0.5, 0.5, 0.2543], ["O", "4i", 0, 0.5, 0.1414], ["I", "1b", 0, 0, 0.5]], "relaxed_in": "r²SCAN", "starting_structure": "a measured one from the Crystallography Open Database"}, "ground_state": {"method": "r²SCAN", "program": "our DFT code", "energy_above_hull_meV_per_atom": 0, "magnetic_order_without_4f_moments": "none"}, "notes_on_the_results": {"notes": ["VASP then ran DD-RSH-CAM on three of the defect's structures and on the perfect cell, with the atoms held. Those are the states that were stable in r²SCAN or might become so, with any other spin that lay lowest in PBEsol but that neither of the two could hold, and the hybrid hasn't tested any other charge. The valence-band top is the perfect cell's highest level, moved by r²SCAN's step from its k-point to the true top, and the gap of 2.6 eV is DD-RSH-CAM's by our DFT code. These values leave out spin–orbit coupling, which narrows the ground state's gap by 0.36 eV. The 4f electrons of Dy are held in the core, so any band edge, level or trapping that they would bring is left out. DD-RSH-CAM's share of exact exchange falls from 100% at short range to 17% at long range, which is the inverse of the crystal's electronic permittivity, and is half way between at 0.4 Å.", "As the Fermi level rises through the gap, the defect's charge goes from 0 to −1. (0/−1) lies 1.52 eV above the valence-band top and 1.08 eV below the conduction-band bottom. No positive state was found to be stable in the gap.", "Counting from the valence-band top, the study from r²SCAN's energies, in HSE06's gap of 2.2 eV, has (0/−1) at 1.60 eV. That puts (0/−1) 0.57 eV below HSE06's conduction-band bottom.", "At a charge of −1, with four unpaired electrons and 97% of the atoms' spin on one Fe, it has 8 O at 2.36 Å, where Dy had 8 O at 2.39 Å. At a charge of 0, with five unpaired electrons and 90% of the atoms' spin on one Fe, it has 8 O at 2.25 to 2.35 Å, where Dy had 8 O at 2.39 Å.", "In DD-RSH-CAM some of the charge is in a band at a charge of −3, so that state is left out.", "The remaining notes are on the crystal's structure and ground state.", "The ground state's band edges weren't searched for again with spin–orbit coupling, so its gap with that may be too wide."]}, "run_times": {"this_property": ["Our DFT code, r²SCAN DFPT permittivity and Born charges with their ground state (8 atoms, 100 k-points, 400-point k-mesh for the field's response in a reduced basis, 864-point k-mesh for the sum of the electric susceptibility): 2.3 min on 4 vCPUs (AMD EPYC).", "Our DFT code, RPA@r²SCAN dielectric matrix at one q-point with its ground state (8 atoms, 4 k-points, 1,326 empty bands, 150 eV screening cutoff): 19 s on 16 vCPUs (AMD EPYC).", "Our DFT code, DD-RSH-CAM single point (8 atoms, 64 k-points): 25 s on 16 vCPUs (AMD EPYC).", "Our DFT code, DD-RSH-CAM's screened stand-in single point with band energies (8 atoms, 64 k-points, bands at 1 k-point): 40 s on 16 vCPUs (AMD EPYC).", "Our DFT code, r²SCAN single point, 2 runs (8 atoms): 6 s (64 k-points) and 8 s (256 k-points) on 4 vCPUs (AMD EPYC).", "Our DFT code, HSE06 single point with band energies (8 atoms, 64 k-points, bands at 1 k-point): 21 s on 16 vCPUs (AMD EPYC).", "Our DFT code, r²SCAN single point with band energies (8 atoms, 128 k-points, bands at 4 k-points): 7 s on 4 vCPUs (AMD EPYC).", "Our DFT code, r²SCAN DFPT Γ-point phonons, permittivity and Born charges with their ground state (8 atoms, 100 k-points, 400-point k-mesh for the field's response in a reduced basis, 864-point k-mesh for the sum of the electric susceptibility): 1.9 min on 16 vCPUs (AMD EPYC).", "pydefect, finite-size charge corrections, 30 runs: 2 to 4 s each on 4 vCPUs, summing to 80 s.", "Its runs, timed or not, include those on the perfect crystal, and the semilocal search for the defect's structures."]}}